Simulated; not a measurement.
{"material": "amorphous Sn₃₇Zn₃₂Al₃₁ oxide", "family": "amorphous oxide semiconductors", "design": {"base": "Zn", "second": "Al", "second_percent": 31, "third": "Sn", "third_percent": 37, "fourth": null, "fourth_percent": 0}, "nominal_atomic_percent": {"Al": 12.28, "O": 60.4, "Sn": 14.65, "Zn": 12.67}, "method": "One cell of this glass, which learned potentials quenched from the melt and DFT then relaxed. One cell's values scatter about the glass's. Springs kept the hot anions from pairing. So fast a quench leaves more disorder than a real glass has, and the composition may really crystallise or unmix. VASP then calculated the cells in r²SCAN+rVV10 at one k-point, without spin. A cell counts as relaxed if no force is over 0.15 eV/Å. A learned potential proposes how the ions follow a strain or a field, and directions in which it slides are pinned. That can leave one cell's modulus a fifth too high. The moduli are Voigt's averages, an upper bound. Neighbours are counted within 1.32 times the cation's usual distance to its three nearest anions, and their means are over the cations. The mean bond length averages each kind of bond's median. The formation energy is from the elements' crystals and molecules, whose runs had their own cutoff and k-meshes, with no correction. The electrons' responses are plain r²SCAN's. The spectrum is of independent electrons on a finer mesh, with the empty bands raised by HSE06's shift. Tauc's line is fitted where α is 30,000 to 200,000 per cm, and no gap is given where it ends well below the cells' lowest transitions. The index is at 633 nm, from ε∞ in a finite field, with that spectrum's dispersion.", "check_against_measurements": {"summary": "Against measurements on dense films and bulk glasses of oxides and oxynitrides, this method's mean error, and its root-mean-square error in a change, were: density 1% low and 5% (45 cases); Young's modulus 18% low and 21% (29 cases); index 1% high and 3% (34 cases); dielectric constant κ 3% low and 37% (76 cases); Tauc gap 13% low and 23% (31 cases, and 1 with no value). Over amorphous materials of all sorts, they were 1% high and 2% for 50 bond lengths, and 1% high and 13% for 53 coordination numbers. No formation energy or thermal conductivity was compared.", "properties": {"density": {"bar": "met", "least_change_taken_as_resolved": "12%"}, "Young's modulus": {"bar": "missed, with an error in a change of 21% (23% among films), against a bar of 11% and 64% for predicting no change", "least_change_taken_as_resolved": "26%"}, "refractive index": {"bar": "missed, with an error in a change of 4.1% among films, against a bar of 3.5% and 19% for predicting no change", "least_change_taken_as_resolved": "7%"}, "dielectric constant κ": {"bar": "missed, with an error in a change of 37% (45% among films), against a bar of 15% and 90% for predicting no change", "least_change_taken_as_resolved": "57%"}, "mean bond length": {"bar": "missed, with an error in a change of 2.7% among films, against a bar of 2% and 22% for predicting no change", "least_change_taken_as_resolved": "4%"}, "mean coordination number": {"bar": "missed, with an error in a change of 13% (15% among films), against a bar of 10% and 69% for predicting no change", "least_change_taken_as_resolved": "17%"}}}, "atoms_in_the_cell": {"Al": 12, "O": 61, "Sn": 15, "Zn": 13}, "density_g_per_cm3": 5.623, "youngs_modulus_gpa": 134.497, "mean_coordination": 5.15, "mean_bond_length_angstrom": 1.983, "formation_energy_ev_per_atom": -2.151, "static_dielectric_constant": 14.64, "refractive_index": 1.967, "bulk_modulus_gpa": 120.833, "shear_modulus_gpa": 51.159, "electronic_dielectric_constant": 3.723, "hse06_gap_between_levels_at_gamma_ev": 2.731, "failures": [], "structure_from_the_learned_potential": {"cubic_cell_side_angstrom": 10.528, "positions_angstrom": {"Al": [[1.439, 2.511, 0.161], [7.04, 7.424, 1.823], [8.582, 4.79, 6.815], [9.249, 0.065, 8.283], [3.78, 0.742, 9.172], [9.09, 2.863, 9.128], [5.059, 10.158, 2.044], [9.317, 9.484, 0.667], [2.81, 9.848, 6.459], [2.221, 0.945, 3.827], [5.601, 8.617, 10.08], [3.607, 7.528, 2.333]], "O": [[1.759, 10.252, 5.1], [6.87, 8.447, 8.772], [5.224, 10.263, 9.186], [10.232, 8.361, 4.577], [6.798, 8.144, 6.054], [3.998, 8.854, 1.014], [9.188, 1.66, 7.534], [4.338, 7.721, 9.065], [4.219, 5.237, 8.405], [9.041, 0.671, 4.611], [7.599, 5.576, 2.125], [5.436, 4.389, 0.062], [2.739, 3.1, 1.357], [8.701, 4.282, 10.32], [1.712, 2.618, 6.762], [0.051, 1.929, 9.637], [9.927, 7.167, 8.817], [0.517, 9.219, 0.144], [3.397, 0.143, 2.608], [0.863, 2.229, 4.153], [7.373, 5.776, 7.966], [2.049, 6.757, 9.22], [0.302, 10.062, 7.73], [6.441, 9.325, 1.074], [0.947, 0.375, 2.525], [3.566, 1.796, 4.578], [7.297, 3.53, 6.982], [4.625, 6.572, 6.018], [1.891, 3.813, 9.44], [2.828, 0.419, 7.788], [9.786, 4.239, 8.08], [9.314, 6.397, 6.294], [8.468, 9.552, 7.089], [4.54, 3.722, 6.326], [6.138, 6.91, 0.23], [2.105, 8.307, 6.947], [4.35, 2.396, 8.93], [9.451, 3.746, 5.518], [7.341, 5.438, 4.966], [8.822, 7.874, 1.16], [5.055, 3.942, 2.94], [0.487, 5.543, 0.644], [6.422, 0.993, 6.66], [8.534, 3.149, 2.702], [6.738, 2.391, 4.451], [7.484, 2.145, 9.516], [5.398, 7.291, 2.779], [4.538, 9.547, 6.12], [8.603, 10.194, 9.806], [2.512, 0.902, 10.437], [2.192, 4.698, 4.104], [8.776, 0.226, 1.881], [0.242, 2.999, 1.5], [5.532, 1.238, 1.257], [5.836, 10.03, 3.713], [10.15, 5.776, 3.156], [3.315, 6.008, 1.444], [1.763, 8.073, 2.205], [3.396, 7.986, 4.049], [1.809, 5.213, 7.002], [7.66, 8.037, 3.481]], "Sn": [[9.942, 1.633, 2.846], [4.671, 2.995, 1.204], [6.197, 9.659, 7.328], [8.302, 7.561, 7.67], [8.119, 2.032, 5.865], [5.306, 8.042, 4.696], [6.947, 4.161, 3.496], [9.424, 4.624, 1.596], [3.234, 6.799, 7.446], [0.929, 3.849, 5.398], [0.566, 5.418, 9.049], [8.937, 6.828, 4.365], [2.112, 9.875, 1.228], [4.247, 6.06, 10.246], [3.144, 3.617, 7.773]], "Zn": [[1.031, 1.332, 8.01], [5.849, 5.176, 6.66], [5.263, 1.063, 4.876], [1.959, 4.74, 2.161], [0.923, 8.467, 8.737], [7.823, 9.969, 3.476], [7.175, 0.703, 0.228], [10.265, 9.899, 5.744], [6.15, 2.443, 8.177], [0.172, 7.309, 1.421], [7.128, 5.31, 9.943], [3.839, 3.693, 4.525], [1.552, 8.344, 4.232]]}}, "structure_relaxed_by_dft": {"cubic_cell_side_angstrom": 10.509, "positions_angstrom": {"Al": [[1.437, 2.507, 0.169], [7.02, 7.423, 1.812], [8.567, 4.785, 6.795], [9.232, 0.055, 8.261], [3.777, 0.743, 9.166], [9.078, 2.861, 9.101], [5.055, 10.136, 2.052], [9.293, 9.461, 0.666], [2.803, 9.831, 6.443], [2.212, 0.95, 3.817], [5.588, 8.611, 10.068], [3.597, 7.501, 2.33]], "O": [[1.751, 10.239, 5.088], [6.865, 8.439, 8.764], [5.219, 10.249, 9.179], [10.211, 8.348, 4.554], [6.786, 8.118, 6.055], [3.993, 8.83, 1.0], [9.173, 1.654, 7.524], [4.334, 7.725, 9.021], [4.221, 5.228, 8.379], [9.026, 0.668, 4.601], [7.582, 5.567, 2.108], [5.424, 4.387, 0.054], [2.735, 3.08, 1.366], [8.711, 4.297, 10.277], [1.699, 2.616, 6.749], [0.053, 1.938, 9.628], [9.908, 7.153, 8.809], [0.511, 9.196, 0.148], [3.39, 0.133, 2.607], [0.854, 2.235, 4.145], [7.364, 5.765, 7.949], [2.054, 6.743, 9.204], [0.313, 10.047, 7.73], [6.435, 9.297, 1.088], [0.945, 0.384, 2.516], [3.554, 1.814, 4.55], [7.288, 3.522, 6.98], [4.622, 6.538, 5.994], [1.897, 3.813, 9.434], [2.848, 0.428, 7.764], [9.783, 4.228, 8.044], [9.304, 6.387, 6.284], [8.468, 9.53, 7.056], [4.538, 3.683, 6.318], [6.115, 6.903, 0.222], [2.087, 8.288, 6.913], [4.338, 2.399, 8.944], [9.42, 3.738, 5.49], [7.326, 5.431, 4.957], [8.803, 7.851, 1.167], [5.047, 3.937, 2.922], [0.491, 5.536, 0.647], [6.41, 0.982, 6.65], [8.501, 3.135, 2.668], [6.729, 2.389, 4.44], [7.472, 2.161, 9.521], [5.385, 7.266, 2.77], [4.524, 9.501, 6.118], [8.589, 10.179, 9.786], [2.5, 0.895, 10.415], [2.178, 4.716, 4.096], [8.758, 0.226, 1.875], [0.246, 3.005, 1.504], [5.528, 1.23, 1.263], [5.821, 10.01, 3.722], [10.131, 5.755, 3.155], [3.301, 5.99, 1.43], [1.766, 8.055, 2.207], [3.393, 7.95, 4.049], [1.809, 5.209, 6.982], [7.63, 8.02, 3.485]], "Sn": [[9.917, 1.635, 2.844], [4.663, 2.986, 1.185], [6.169, 9.635, 7.32], [8.288, 7.55, 7.657], [8.101, 2.026, 5.857], [5.309, 8.011, 4.685], [6.935, 4.156, 3.484], [9.402, 4.618, 1.585], [3.228, 6.789, 7.415], [0.918, 3.857, 5.387], [0.56, 5.408, 9.041], [8.921, 6.816, 4.358], [2.104, 9.852, 1.229], [4.232, 6.061, 10.215], [3.139, 3.605, 7.759]], "Zn": [[1.041, 1.331, 8.006], [5.831, 5.15, 6.671], [5.245, 1.083, 4.867], [1.93, 4.728, 2.153], [0.928, 8.451, 8.732], [7.813, 9.95, 3.488], [7.184, 0.717, 0.255], [10.247, 9.882, 5.733], [6.133, 2.444, 8.179], [0.173, 7.293, 1.445], [7.111, 5.295, 9.918], [3.83, 3.719, 4.508], [1.556, 8.318, 4.239]]}}, "run_times": ["melt and quench on the learned potential PET-MAD-S 1.6 (with VASP's single points, to correct its pressure), 6 runs (96 to 101 atoms): 3,103 to 5,997 s each on 16 vCPUs (AMD EPYC, Intel Xeon).", "r²SCAN+rVV10 relaxation in VASP, 6 runs (96 to 101 atoms): 564 to 13,617 s each on 16 vCPUs (AMD EPYC, Intel Xeon).", "r²SCAN response to a field in VASP, 4 runs (96 to 101 atoms): 2,035 to 2,401 s each on 16 vCPUs (AMD EPYC).", "r²SCAN+rVV10 force constants in VASP, 4 runs (96 to 101 atoms): 1,401 to 1,539 s each on 16 vCPUs (AMD EPYC, Intel Xeon).", "r²SCAN+rVV10 elastic constants in VASP, 6 runs (96 to 101 atoms): 1,741 to 4,550 s each on 16 vCPUs (AMD EPYC, Intel Xeon).", "HSE06 levels in VASP, 4 runs (96 to 101 atoms): 207 to 283 s each on 16 vCPUs (AMD EPYC, Intel Xeon).", "r²SCAN optical spectrum in VASP, 4 runs (96 to 101 atoms): 1,297 to 1,765 s each on 16 vCPUs (AMD EPYC, Intel Xeon)."]}